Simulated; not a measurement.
{"formula": "C26H24Cl2N8NiO10S2", "space_group": "P-1", "property": "effective masses", "method": {"name": "r²SCAN+rVV10 without spin–orbit coupling or phonons, as the bare bands' conductivity masses, averaged over each edge's carriers at 300 K", "program": "The DFT code and BoltzTraP2 26.3.1"}, "notes": ["A carrier's mass is the harmonic mean over directions.", "The distance to the next band is the least at one k-point, among the states within 0.1 eV of the edge.", "A density-of-states mass is that of one band with both spins which would hold as many carriers.", "The moments are held in their order, which a real crystal may have lost at 300 K. Another order, even of nearly the same energy, can halve or double a heavy mass.", "Values are capped at 50 mₑ. A heavier mass is only rough, and the interpolation's noise can make it far too light.", "Coordinates of k are in the reciprocal axes of the conventional cell.", "The remaining notes are on the crystal's structure and ground state.", "Without a U, the gap in r²SCAN+rVV10 of a compound with moments on an open d shell can be several times too narrow.", "r²SCAN+rVV10 can choose the wrong magnetic order, or give one to a crystal that really has none."], "caution": "Some of these results are doubtful; see the notes after them.", "values": {"electron_mass_mₑ": 8.3, "electron_masses_by_direction_mₑ": {"along [1−10]": 2.8, "at 9° from [11−1]": "over 50", "at 24° from c": "over 50"}, "electron_density_of_states_mass_mₑ": 8.9, "effective_density_of_conduction_states_at_300_K_per_cm3": 6.7e+20, "conduction_bottom_at": "zone-boundary point k = (0, 0.5, 0.5)", "distance_to_the_next_conduction_band_of_its_spin_eV": 0.1, "distance_to_the_conduction_bottom_of_the_other_spin_eV": 0.01, "hole_mass_mₑ": "over 50", "hole_masses_by_direction_mₑ": {"at 11° from [1−10]": "over 50", "at 16° from [01−1]": "over 50", "at 5° from [111]": "over 50"}, "hole_density_of_states_mass_mₑ": 13, "effective_density_of_valence_states_at_300_K_per_cm3": 1.1e+21, "valence_top_at": "zone-boundary point k = (0.5, 0.5, 0)", "distance_to_the_next_valence_band_of_its_spin_eV": 0.32, "distance_to_the_valence_top_of_the_other_spin_eV": 0.41}, "structure": {"cell": {"a": 8.751, "b": 9.424, "c": 9.42, "alpha": 87.94, "beta": 89.49, "gamma": 73.51}, "sites": [["Ni", "1a", 0, 0, 0], ["C", "2i", 0.0238, 0.7482, 0.5361], ["C", "2i", 0.0314, 0.4633, 0.2851], ["C", "2i", 0.0687, 0.5708, 0.186], ["C", "2i", 0.1154, 0.5063, 0.6462], ["C", "2i", 0.119, 0.2329, 0.3906], ["C", "2i", 0.143, 0.6154, 0.555], ["C", "2i", 0.1734, 0.6952, 0.0031], ["C", "2i", 0.2348, 0.9645, 0.7469], ["C", "2i", 0.2464, 0.7558, 0.8861], ["C", "2i", 0.3046, 0.0808, 0.0701], ["C", "2i", 0.3619, 0.8867, 0.6648], ["C", "2i", 0.375, 0.6715, 0.8106], ["C", "2i", 0.4338, 0.7382, 0.6973], ["O", "2i", 0.1701, 0.0414, 0.1294], ["O", "2i", 0.2919, 0.8228, 0.3211], ["O", "2i", 0.4382, 0.1839, 0.6419], ["O", "2i", 0.4845, 0.595, 0.3717], ["O", "2i", 0.4883, 0.7192, 0.1488], ["N", "2i", 0.0075, 0.2881, 0.8246], ["N", "2i", 0.0533, 0.7822, 0.0722], ["N", "2i", 0.147, 0.3356, 0.3018], ["N", "2i", 0.177, 0.901, 0.8556], ["H", "2i", 0.042, 0.835, 0.4653], ["H", "2i", 0.1787, 0.0818, 0.7273], ["H", "2i", 0.2039, 0.4006, 0.6641], ["H", "2i", 0.2149, 0.1306, 0.4034], ["H", "2i", 0.2114, 0.9603, 0.1998], ["H", "2i", 0.2559, 0.5969, 0.5001], ["H", "2i", 0.2616, 0.1651, 0.9863], ["H", "2i", 0.3622, 0.1264, 0.1522], ["H", "2i", 0.3889, -0.0159, 0.0259], ["H", "2i", 0.404, 0.943, 0.5775], ["H", "2i", 0.4259, 0.5551, 0.8381], ["H", "2i", 0.4671, 0.3252, 0.3645], ["S", "2i", 0.2237, 0.515, 0.0657], ["Cl", "2i", 0.4587, 0.7374, 0.2996]], "relaxed_in": "r²SCAN+rVV10", "starting_structure": "a measured one from the Crystallography Open Database"}, "ground_state": {"method": "r²SCAN+rVV10", "program": "dft", "energy_above_hull_meV_per_atom": 486, "magnetic_order": "ferromagnetic", "kind_of_order_is_decided_in_this_method": false}, "notes_on_the_results": {"notes": ["Electrons, whose edge lies at the zone-boundary point k = (0, 0.5, 0.5): 2.84 mₑ along [1−10], 150 at 9° from [11−1] and 460 at 24° from c, with a harmonic mean of 8.32. Their density-of-states mass, that of one band with both spins which would hold as many carriers as all their valleys do, is 8.91 mₑ. At the edge's own wavevector, the next band of its spin lies 0.29 eV higher. Among the states within 0.1 eV of the edge, that vertical distance falls to about 0.10 eV. The other spin's edge lies about 0.01 eV higher.", "The valence band comes within 0.02 eV of its top at the zone-boundary point k = (0, 0.5, 0.5) too.", "Holes, whose edge lies at the zone-boundary point k = (0.5, 0.5, 0): 260 mₑ at 11° from [1−10], 700 at 16° from [01−1] and 8200 at 5° from [111], with a harmonic mean of 560. Their band comes within 0.02 eV of that edge at the zone-boundary point k = (0, 0.5, 0.5), where the gap counts as direct. Their density-of-states mass, that of one band with both spins which would hold as many carriers as all their valleys do, is 12.5 mₑ. At the edge's own wavevector, the next band of its spin lies 0.37 eV lower. Among the states within 0.1 eV of the edge, that vertical distance falls to about 0.32 eV. The other spin's edge lies about 0.41 eV lower.", "HSE06 puts the valence top at zone-boundary point k = (0.5, 0, −0.5), so the holes' masses may differ from these.", "The remaining notes are on the crystal's structure and ground state.", "The magnetic order is undecided, since the lowest states are too close to rank with confidence. The spins lie 8.8 Å or more apart and hardly couple, so they would be paramagnetic at all but the lowest temperatures."], "on_the_method": {"known_error": "We have no test on magnets or on crystals of molecules or on bands as narrow as its electrons' and holes', whose masses depend strongly on the functional, and whose real carriers often hop as small polarons."}}, "run_times": {"this_property": ["r²SCAN+rVV10 single point with band energies, 5 runs (73 atoms, 64 k-points, spin-polarised): from 1.7 min (bands at 42 k-points) to 8.6 min (bands at 320 k-points) on 16 vCPUs (Intel Xeon), summing to 26 min.", "BoltzTraP2, band interpolation and Boltzmann transport (73 atoms, 8 bands, 264 irreducible k-points): 3 s on 4 vCPUs (AMD EPYC).", "Together these used 6.8 vCPU-hours."]}}